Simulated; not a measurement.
{"formula": "NiCu5Zn6", "space_group": "Cmmm", "property": "orbital make-up of the electronic states", "method": {"name": "r²SCAN, with Löwdin's projections of the states", "program": "our DFT code", "known_error": "In our tests on 61 crystals, our DFT code and VASP agreed within 0.05 eV on a centre and 1 point on a share nine times in ten, but another choice of orbitals often changes a share by 10 to 60% of itself, and typically moves a centre by 0.1 eV, or by 0.3 for an early metal's d and 0.7 for a metal's p."}, "notes": ["Our DFT code projects the states on free atoms' orbitals, made orthogonal by Löwdin's method, and our own script averages over energy, so counts and shares are approximate.", "A shell's centre is the mean energy of the middle 80% of its filled states, over all its element's atoms, and its marks are the means around their 10% and 90% points. Its count includes its share of the bonds, so a formally empty shell has one too.", "In our tests against measurement (in arXiv:1505.05245 and arXiv:2007.11150), r²SCAN put the d states of Zn and Cd 1.6 to 3.2 eV too high.", "Energies are from the Fermi level, and states are counted down to −12 eV, or −17 for Zn 3d. A shell may have gaps between its marks, so its centre is a mean and needn't be a level. Weight in a distant band can pull a mark far out, and the centre too.", "Densities of states are of both spins, and are converged to about 5%, except beside narrow peaks and in dips. Those at the Fermi level are averaged over about 0.1 eV, so beside a steep edge they take in its tail."], "caution": "Some of these results are doubtful; see the notes after them.", "values": {"filled_shells": {"Ni 3d": {"electrons_per_atom": 9.1, "centre_eV": -1.64, "lower_mark_eV": -3.1, "upper_mark_eV": -0.7}, "Cu 3d": {"electrons_per_atom": 9.8, "centre_eV": -3.42, "lower_mark_eV": -4.6, "upper_mark_eV": -2.6}, "Zn 3d": {"electrons_per_atom": 10.0, "centre_eV": -7.67, "lower_mark_eV": -8.1, "upper_mark_eV": -7.0}}, "states_at_the_fermi_level_per_eV_per_atom": 0.28, "mean_states_per_eV_per_atom_in_ranges_from_the_fermi_level": {"−1.5 to 0 eV": 0.45, "−0.3 to 0 eV": 0.31, "0 to 0.3 eV": 0.26, "0 to 1.5 eV": 0.22}, "shares_at_the_fermi_level_percent": {"Ni 3d": 16, "Cu 3d": 11, "Zn 3d": 1, "the rest": 71}, "states_at_the_fermi_level_per_eV_per_atom_of_its_element": {"Ni 3d": 0.55, "Cu 3d": 0.073, "Zn 3d": 0.008}}, "structure": {"cell": {"a": 4.131, "b": 12.415, "c": 5.75}, "sites": [["Ni", "2a", 0, 0, 0], ["Cu", "2d", 0, 0, 0.5], ["Cu", "4i", 0, 0.3329, 0], ["Cu", "4j", 0, 0.3311, 0.5], ["Zn", "4l", 0, 0.5, 0.2465], ["Zn", "8n", 0, 0.1641, 0.2472]], "relaxed_in": "r²SCAN", "starting_structure": "a calculated one from the Alexandria database"}, "ground_state": {"method": "r²SCAN", "program": "our DFT code", "energy_above_hull_meV_per_atom": 6, "magnetic_order": "none"}, "notes_on_the_results": {"notes": ["Within 1.5 eV of the Fermi level the density of states, per eV and atom and averaged over about 0.1 eV, is highest (0.67) at the lower end of that range. Within 1.5 eV of the Fermi level it is lowest (0.17) at the upper end of that range.", "The rest of the states lies in shells that aren't named, such as most elements' outer s, or in no orbital, as between the atoms. At the Fermi level it is so large that the named shells are a poor description. Most metals' empty p shells aren't projected on, so their neighbours' counts and shares take in part of that weight.", "The remaining notes are on the crystal's structure and ground state.", "The crystal's relaxation moved far from the starting structure.", "The crystal's relaxation began in space group C2/m with 12 atoms in the primitive cell, and ended within 0.03 Å of the higher symmetry of space group Cmmm."]}, "run_times": {"this_property": ["Our DFT code, r²SCAN single point with density of states (12 atoms, 486 k-points, 3,468-point k-mesh for the density of states): 85 s on 16 vCPUs (Intel Xeon)."]}}